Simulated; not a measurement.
{"formula": "CuGaAl2", "space_group": "Cmcm", "property": "orbital make-up of the electronic states", "method": {"name": "r²SCAN, with Löwdin's projections of the states", "program": "our DFT code", "known_error": "In our tests on 61 crystals, our DFT code and VASP agreed within 0.05 eV on a centre and 1 point on a share nine times in ten, but another choice of orbitals often changes a share by 10 to 60% of itself, and typically moves a centre by 0.1 eV, or by 0.3 for an early metal's d and 0.7 for a metal's p."}, "notes": ["Our DFT code projects the states on free atoms' orbitals, made orthogonal by Löwdin's method, and our own script averages over energy, so counts and shares are approximate.", "A shell's centre is the mean energy of the middle 80% of its filled states, over all its element's atoms, and its marks are the means around their 10% and 90% points. Its count includes its share of the bonds, so a formally empty shell has one too.", "Energies are from the Fermi level, and states are counted down to −12 eV, or −17 for Ga 4s, Ga 4p and Al 3p. A shell may have gaps between its marks, so its centre is a mean and needn't be a level. Weight in a distant band can pull a mark far out, and the centre too.", "Densities of states are of both spins, and are converged to about 5%, except beside narrow peaks and in dips. Those at the Fermi level are averaged over about 0.1 eV, so beside a steep edge they take in its tail.", "The rest of the states lies in shells that aren't named, such as most elements' outer s, or in no orbital, as between the atoms. Most metals' empty p shells aren't projected on, so their neighbours' counts and shares take in part of that weight."], "structure": {"cell": {"a": 3.797, "b": 8.852, "c": 7.416}, "sites": [["Cu", "4c", 0, 0.231, 0.25], ["Ga", "4c", 0, 0.9435, 0.25], ["Al", "8f", 0, 0.3563, 0.5529]], "relaxed_in": "r²SCAN", "starting_structure": "a calculated one from the Alexandria database"}, "values": {"filled_shells": {"Cu 3d": {"electrons_per_atom": 9.7, "centre_eV": -4.32, "lower_mark_eV": -5.2, "upper_mark_eV": -3.3}, "Ga 4s": {"electrons_per_atom": 1.3, "centre_eV": -5.57, "lower_mark_eV": -9.7, "upper_mark_eV": -0.9}, "Ga 4p": {"electrons_per_atom": 1.9, "centre_eV": -4.29, "lower_mark_eV": -8.6, "upper_mark_eV": -0.8}, "Al 3p": {"electrons_per_atom": 2.2, "centre_eV": -4.2, "lower_mark_eV": -8.9, "upper_mark_eV": -0.9}}, "states_at_the_fermi_level_per_eV_per_atom": 0.34, "mean_states_per_eV_per_atom_in_ranges_from_the_fermi_level": {"−1.5 to 0 eV": 0.33, "−0.3 to 0 eV": 0.34, "0 to 0.3 eV": 0.34, "0 to 1.5 eV": 0.33}, "shares_at_the_fermi_level_percent": {"Al 3p": 36, "Ga 4p": 24, "Ga 4s": 11, "Cu 3d": 7, "the rest": 22}, "states_at_the_fermi_level_per_eV_per_atom_of_its_element": {"Cu 3d": 0.097, "Ga 4s": 0.15, "Ga 4p": 0.32, "Al 3p": 0.25}}, "ground_state": {"method": "r²SCAN", "program": "our DFT code", "energy_above_hull_meV_per_atom": 133, "magnetic_order": "none"}, "notes_on_the_results": {"notes": ["Within 1.5 eV of the Fermi level the density of states, per eV and atom and averaged over about 0.1 eV, is highest (0.42) at −1.45 eV. Within 1.5 eV of the Fermi level it is lowest (0.27) at −0.60 eV."]}, "run_times": {"this_property": ["Our DFT code, r²SCAN single point with density of states (8 atoms, 500 k-points, 3,249-point k-mesh for the density of states): 26 s on 16 vCPUs (Intel Xeon)."]}}